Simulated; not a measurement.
{"formula": "KLiPuS3", "space_group": "Cmcm", "property": "orbital make-up of the electronic states", "method": {"name": "r²SCAN, with Löwdin's projections of the states", "program": "our DFT code", "known_error": "In our tests on 61 crystals, our DFT code and VASP agreed within 0.05 eV on a centre and 1 point on a share nine times in ten, but another choice of orbitals often changes a share by 10 to 60% of itself, and typically moves a centre by 0.1 eV, or by 0.3 for an early metal's d and 0.7 for a metal's p."}, "notes": ["Our DFT code projects the states on free atoms' orbitals, made orthogonal by Löwdin's method, and our own script averages over energy, so counts and shares are approximate.", "A shell's centre is the mean energy of the middle 80% of its filled states, over all its element's atoms, and its marks are the means around their 10% and 90% points. Its count includes its share of the bonds, so a formally empty shell has one too.", "Energies are from the valence-band top, and states are counted down to −12 eV, or −17 for K 3p, Pu 6d and S 3p. A shell may have gaps between its marks, so its centre is a mean and needn't be a level. Weight in a distant band can pull a mark far out, and the centre too.", "In reality the 5f states of Pu are much changed by spin–orbit coupling and by correlation, which are left out, so their figures are only a rough guide.", "The shares of the highest filled and the lowest empty state are means over any states that are degenerate with them. Those within 0.3 eV can differ, since a flatter band nearby can outweigh that state.", "The rest of the states lies in shells that aren't named, such as most elements' outer s, or in no orbital, as between the atoms. Most metals' empty p shells aren't projected on, so their neighbours' counts and shares take in part of that weight.", "The d shell of Pu is wide enough to take in part of the neighbours' states, so its weight in the filled states can be too high.", "The remaining notes are on the crystal's structure and ground state.", "A partly filled 5f shell has several states in r²SCAN, and a calculation can end in one that is up to 0.1 eV per atom above the lowest, with another gap and another ranking of the magnetic orders.", "r²SCAN puts the filled 5f levels of plutonium too high and the empty ones too low, so the real gap may be much wider than r²SCAN's.", "r²SCAN can choose the wrong magnetic order, or give one to a crystal that really has none."], "caution": "The crystal's structure or ground state is in some doubt; see the notes after the results.", "values": {"filled_shells": {"K 3p": {"electrons_per_atom": 6.0, "centre_eV": -13.28, "lower_mark_eV": -13.4, "upper_mark_eV": -13.2}, "Pu 6d": {"electrons_per_atom": 2.4, "centre_eV": null, "lower_mark_eV": null, "upper_mark_eV": -1.7}, "Pu 5f": {"electrons_per_atom": 5.0, "centre_eV": -1.44, "lower_mark_eV": -2.4, "upper_mark_eV": -0.5}, "S 3p": {"electrons_per_atom": 4.7, "centre_eV": -1.96, "lower_mark_eV": -3.1, "upper_mark_eV": -0.9}}, "shares_within_0.3_eV_of_the_valence_band_top_percent": {"Pu 5f": 64, "S 3p": 33, "Pu 6d": 1, "the rest": 2}, "shares_within_0.3_eV_of_the_conduction_band_bottom_percent": {"Pu 5f": 90, "S 3p": 7, "Pu 6d": 1, "the rest": 2}, "shares_of_the_highest_filled_state_percent": {"Pu 5f": 70, "S 3p": 29, "the rest": 1}, "shares_of_the_lowest_empty_state_percent": {"Pu 5f": 98, "S 3p": 1, "the rest": 1}, "other_spins_edge_below_the_valence_band_top_eV": 0.73, "other_spins_edge_above_the_conduction_band_bottom_eV": 1.16, "top_and_bottom_have_opposite_spins": false}, "structure": {"cell": {"a": 4.088, "b": 13.666, "c": 10.455}, "sites": [["K", "4c", 0, 0.261, 0.25], ["Li", "4c", 0, 0.5364, 0.25], ["Pu", "4a", 0, 0, 0], ["S", "4c", 0, 0.9439, 0.25], ["S", "8f", 0, 0.3777, 0.5528]], "relaxed_in": "r²SCAN", "starting_structure": "a calculated one from the Open Quantum Materials Database"}, "ground_state": {"method": "r²SCAN", "program": "our DFT code", "energy_above_hull_meV_per_atom": null, "magnetic_order": "ferromagnetic", "kind_of_order_is_decided_in_this_method": false}, "notes_on_the_results": {"notes": ["Part of Pu 6d lies far down, among the s bands, which pull its lower mark down to −11.8 eV, and can pull its centre too, which comes out at −4.36 eV, so neither is given as a value.", "The highest energy at which K 3p holds most of the states is −13.20 eV, and the next band begins 0.70 eV above that.", "The remaining notes are on the crystal's structure and ground state.", "The ground state's moments on plutonium are the spins alone, without the orbital moments that spin–orbit coupling brings. The real moments on plutonium, and their order, may be quite different, or they may vanish.", "The magnetic order is undecided, since the lowest states are too close to rank with confidence.", "An order of the f orbitals shifts atoms by up to 0.03 Å, which is averaged out in the structure that is given.", "The gap can differ in other magnetic orders that lie close in energy.", "The f electrons can settle in several states here, and a plain start needn't reach the lowest. So after a first relaxation and search of the magnetic orders, our DFT code searched for it, on coarse settings and with no symmetry imposed. The r²SCAN structure and order were then found again, starting from that search's orbitals, which have less symmetry than the structure that is given, as the final ones may. A lower state may still exist, as in a larger cell. The crystal isn't compared with competing phases, since their orbitals weren't searched in that way. The ground state wasn't run with spin–orbit coupling."]}, "run_times": {"this_property": ["Our DFT code, r²SCAN single point with density of states (12 atoms, 120 k-points, 672-point k-mesh for the density of states, spin-polarised): 5.6 min on 4 vCPUs (Intel Xeon)."]}}